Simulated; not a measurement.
{"formula": "CaPd4Bi2", "space_group": "P4_2/mnm", "property": "Bader charges", "method": {"name": "r²SCAN, with Bader's analysis of the density", "program": "our DFT code", "known_error": "In our tests on over 100 crystals, our DFT code's and VASP's mean charges of an element differed by 0.01 e in the median, and by about 0.3 e at most, in perchlorates, where our DFT code's match a calculation with all the electrons."}, "notes": ["A Bader charge is not an oxidation state: in a salt it's usually smaller, and in an alloy it also counts how the atoms share the space.", "Our own script averages the atoms' charges, and gives any maximum of the density on a bond between two like atoms of a non-metal or metalloid to those atoms.", "Electrons between the atoms, as in an electride, count as an atom's unless the density has a maximum there.", "The values leave out spin–orbit coupling."], "structure": {"cell": {"a": 8.146, "c": 4.38}, "sites": [["Ca", "2a", 0, 0, 0], ["Pd", "8i", 0.1399, 0.598, 0], ["Bi", "4f", 0.2863, 0.2863, 0]], "relaxed_in": "r²SCAN", "starting_structure": "a calculated one from the Alexandria database"}, "values": {"mean_charges_e": {"Ca": 1.41, "Pd": -0.34, "Bi": -0.02}, "mean_basin_volumes_Å3": {"Ca": 14.8, "Pd": 19.4, "Bi": 26.5}}, "ground_state": {"method": "r²SCAN", "program": "our DFT code", "energy_above_hull_meV_per_atom": 45, "magnetic_order": "none"}, "run_times": {"this_property": ["Our DFT code, r²SCAN single point with Bader charges (14 atoms, 300 k-points): 69 s on 4 vCPUs (Intel Xeon)."]}}